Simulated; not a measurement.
{"formula": "Sc2Si2O7", "space_group": "Fd-3m", "property": "point defect", "of": {"defect": "Ni on Sc's site"}, "method": {"name": "r²SCAN supercell at one k-point, searched from several starting structures in PBEsol, relaxed in VASP, given its energies by single points in our DFT code, corrected for its size, and set against HSE06's band edges", "program": "VASP 6.6.1 for the supercells' structures, with our DFT code for their energies, our DFT code for the band edges and the permittivity, and pydefect 0.10.1 for the correction", "known_error": "Twenty-nine levels of Ti to Cu, nearly all in tetrahedral semiconductors, were 0.2 eV from measured ones on average, but both in gaps of over 3.5 eV were 0.8 too high; formation energies were 0.5 eV off for Schottky and Frenkel pairs, nearly all in halides, and a like calculation of neutral oxygen vacancies was 0.8 eV off. All those tests but the oxygen vacancies' had VASP's energies for the supercells, and not our DFT code's. The cells weren't relaxed again in our DFT code, which would usually change the energies only slightly. A capture's relaxation and emission peak are more sensitive to that."}, "notes": ["The remaining notes are on the crystal's structure and ground state.", "The measured crystal that matches it was made under high pressure, and may be only metastable at normal pressure.", "A real form can lie above another if it is made at high pressure or temperature. DFT can also misrank two forms, as r²SCAN puts rutile above anatase, and hcp Co above bcc.", "The gap in r²SCAN is typically 20 to 30% too narrow, by our tests."], "caution": "Some of these results are doubtful; see the notes after them.", "structure": {"origin_choice": 2, "cell": {"a": 9.286}, "sites": [["Sc", "16c", 0, 0, 0], ["Si", "16d", 0.5, 0.5, 0.5], ["O", "8a", 0.125, 0.125, 0.125], ["O", "48f", 0.4261, 0.125, 0.125]], "relaxed_in": "r²SCAN", "starting_structure": "a measured one from the Crystallography Open Database"}, "values": {"host_band_gap_eV": 5.67, "stable_charges": [1, 0, -1, -2, -3], "transition_levels": [{"charges": "+1/0", "above_valence_band_eV": 0.28, "below_conduction_band_eV": 5.39}, {"charges": "0/-1", "above_valence_band_eV": 1.4, "below_conduction_band_eV": 4.28}, {"charges": "-1/-2", "above_valence_band_eV": 4.63, "below_conduction_band_eV": 1.04}, {"charges": "-2/-3", "above_valence_band_eV": 5.63, "below_conduction_band_eV": 0.04}], "formation_energy_with_fermi_level_at_valence_band_top_eV": {"+1": 1.08, "0": 1.36, "-1": 2.76, "-2": 7.39, "-3": 13.02}, "formation_energy_with_fermi_level_in_mid_gap_eV": -0.08, "growth_for_these_energies": {"favours_the_defect": "most", "chemical_potentials_from_elements_at_0_K_eV": {"Ni": -1.24, "Sc": -8.04}, "in_equilibrium_with": ["the phases into which the crystal would decompose, in its place", "O₂ gas at 1000 K and 1 bar", "solid SiO₂ from the Materials Project", "solid Sc₂SiO₅ from the Materials Project", "solid NiO from the Materials Project"]}, "unpaired_electrons": {"+1": null, "0": null, "-1": 2, "-2": 1, "-3": 0}, "capture_of_a_carrier": {"charge_before": 0, "captures": "electron", "zero_phonon_line_eV": 4.28, "relaxation_energy_eV": 0.74, "mean_phonon_energy_meV": 79, "huang_rhys_factor": 9.4, "classical_barrier_to_nonradiative_capture_eV": 4.22, "emission_peak_if_radiative_eV": 3.54, "emission_width_at_300_K_eV": 0.6}}, "ground_state": {"method": "r²SCAN", "program": "our DFT code", "energy_above_hull_meV_per_atom": 68, "magnetic_order": "none"}, "notes_on_the_results": {"notes": ["Charges from +1 to −3 were calculated, in a supercell of 88 atoms whose images lie 9.3 Å apart. There, at one mean-value k-point, away from Γ, VASP relaxed 31 defect structures with PBEsol, and then, with r²SCAN, the best at each charge that the defect held. A relaxation stops, often at its first step in the second functional, once it is predicted to gain under 4 meV more in the first or 8 meV in the second, and that gain is counted. One that runs out of steps may have up to 50 meV left. The size correction (after Kumagai and Oba) uses a static permittivity of 23.", "Aligned by the mean electrostatic potential, HSE06's valence-band top lies 0.78 eV below r²SCAN's, and its conduction-band bottom 0.55 eV above r²SCAN's, whose gap is 4.35 eV with the supercell's settings. Unless it is said below, a deep level stays put while those edges move, so its depth changes by that edge's shift.", "The formation energies and levels are from single points in our DFT code with r²SCAN, at the same k-point, on the structures that VASP relaxed: the perfect cell's and the defect's at charges of +1, 0, −1, −2 and −3. The elements' energies are our DFT code's too, as the chemical potentials are. The structures, the spins, the orbitals that decide which states count and the relaxation that follows a capture are VASP's. So are r²SCAN's own gap and band edges above, and the energy by which the perfect crystal traps a carrier, which therefore compares only roughly with the energies here.", "At a charge of −1, with two unpaired electrons and 85% of the atoms' spin on one Ni, it has 6 O at 1.95 to 2.47 Å, where Sc had 8 O at 2.01 to 2.32 Å (of which 2 O are now 2.75 Å away), and lies 0.4 Å off the site. At a charge of −2, with one unpaired electron and 82% of the atoms' spin on one Ni, it has 5 O at 1.93 to 2.32 Å, where Sc had 8 O at 2.01 to 2.32 Å (of which 3 O are now 2.89 to 3.10 Å away), and lies 0.7 Å off the site. At a charge of 0, with three unpaired electrons and 64% of the atoms' spin on one Ni, it has 6 O at 1.92 to 2.46 Å, where Sc had 8 O at 2.01 to 2.32 Å (of which 2 O are now 2.54 to 2.69 Å away), and lies 0.3 Å off the site. At a charge of +1, with two unpaired electrons and 44% of the atoms' spin on one Ni, it has 8 O at 1.83 to 2.37 Å, where Sc had 8 O at 2.01 to 2.32 Å. At a charge of −3, it has 4 O at 1.84 to 2.49 Å, where Sc had 8 O at 2.01 to 2.32 Å (of which 4 O are now 2.59 to 2.75 Å away), and lies 0.7 Å off the site.", "These energies put the crystal 37 meV per atom above its competing phases of other formulas, so it is taken as level with them, which narrows the chemical potentials' range or fixes them.", "At a charge of 0 the defect can capture an electron from the conduction-band bottom, which frees 4.28 eV. The atoms then move, by 2.2 amu^½ Å in mass-weighted distance, and give 0.74 eV to phonons, so the emission peaks at 3.54 eV. Of that relaxation, 0.38 eV is the correction for the cell's size, mostly for the ions' polarisation beyond it. The motion and its forces are only those within the cell. By the forces that set off that motion, the phonons' mean energy is 79 meV, and so the Huang–Rhys factor is 9.4. That makes the band 0.57 eV wide at half its height in the cold, and 0.60 eV at 300 K. The two states' parabolas cross 4.2 eV up, which is the classical barrier to capture without light. Any error in HSE06's gap passes into these energies. Stiff modes rule the phonons' mean energy, so the Huang–Rhys factor is a lower bound. This isn't the light of a transition within Ni's own d or f shells, which wasn't calculated. The electron is taken from its band's edge, though by this method it first traps itself in this crystal, by 0.60 eV, which would lower the zero-phonon line by as much. In our tests in GaN, this method's emission peaks were 0.15 to 0.9 eV too low.", "At a charge of +1 at least one starting structure didn't settle, or rearranged the whole cell, and is left out. Where Ni has a partly filled d or f shell, its levels are less sure, since r²SCAN misplaces such a shell. The spin isn't settled, since with no unpaired electrons the charge of +1 lies only about 0.03 eV higher than with two; and with one unpaired electron the charge of 0 lies only about 0.13 eV higher than with three. That near the conduction-band bottom, and at so high a charge, (−2/−3) may not lie in the gap at all, given the error of the correction for the cell's size. Not every starting structure settled in the search for a distortion that traps a hole at a charge of −3, so a lower state at a charge of −2 may have been missed.", "These further numbers aren't settled. At a charge of −2 the search for a trapped hole found one that is bound by 4.65 eV, but its level reached the gap's other edge, where this method can't follow it. The distortion that traps the hole costs 0.49 eV, so that its light would peak at 0.53 eV.", "O₂ is taken as no richer than at 1000 K and 1 bar, and all else is at 0 K. With the Fermi level less than 2.92 eV below the conduction-band bottom its energy is below zero, so it would form until it had pushed the Fermi level back.", "The level (+1/0) lies inside r²SCAN's own valence band, and would leave the gap if it moved with that edge to HSE06's. The level (−2/−3) lies inside r²SCAN's own conduction band, and would leave the gap if it moved with that edge to HSE06's. By this method, the last hole at a charge of +1 is bound hardly more deeply, if at all, than one that traps itself in the perfect crystal, which gains 0.56 eV with its self-interaction avoided. So it may belong or pass to the host, and that charge may not be stable. By this method, the last electron at a charge of −3 is bound hardly more deeply, if at all, than one that traps itself in the perfect crystal, which gains 0.60 eV with its self-interaction avoided. So it may belong or pass to the host, and that charge may not be stable. Only the nearest neighbours are listed, so longer bonds may be left out. HSE06 often makes so wide a gap too narrow, by a few tenths of an eV or, in the widest, by over 2 eV, so levels may lie further from one edge or both than is given, and one just inside the true gap may be missed. The edges' error also passes into the formation energies of charged states, and of those with a shallow or localised carrier.", "The remaining notes are on the crystal's structure and ground state.", "The crystal lies 68 meV per atom above another structure of this formula, a measured one (COD 1528085) in space group C2/m."]}, "run_times": {"this_property": ["Our DFT code, r²SCAN single point, 7 runs: from 7 s (22 atoms, 4×4×4 k-mesh) to 1.8 min (88 atoms, 1 k-point, spin-polarised, charged cell) on 4 vCPUs, summing to 8.1 min.", "Our DFT code, HSE06 single point with band energies (22 atoms, 3×3×3 k-mesh, bands at 3 k-points): 28 s on 16 vCPUs (AMD EPYC).", "Our DFT code, r²SCAN single point with band energies (22 atoms, 5×5×5 k-mesh, bands at 4 k-points): 4 s on 4 vCPUs (Intel Xeon 6975P-C).", "Our DFT code, r²SCAN DFPT Γ-point phonons, permittivity and Born charges with their ground state (22 atoms, 4×4×4 k-mesh, further k-points of its own for the field's response): 33 s on 16 vCPUs (AMD EPYC).", "pydefect, finite-size charge corrections, 41 runs: 2 to 6 s each on 4 vCPUs (AMD EPYC), summing to 1.8 min.", "Its runs, timed or not, include those on the perfect crystal, and any on an element, but not those behind its hull of competing phases."]}}